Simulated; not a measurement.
{"formula": "LiBaLaTeO6", "space_group": "F-43m", "property": "Bader charges", "method": {"name": "r²SCAN, with Bader's analysis of the density", "program": "our DFT code", "known_error": "In our tests on over 100 crystals, our DFT code's and VASP's mean charges of an element differed by 0.01 e in the median, and by about 0.3 e at most, in perchlorates, where our DFT code's match a calculation with all the electrons."}, "notes": ["A Bader charge is not an oxidation state: in a salt it's usually smaller, and in an alloy it also counts how the atoms share the space.", "Our own script averages the atoms' charges, and gives any maximum of the density on a bond between two like atoms of a non-metal or metalloid to those atoms.", "The values leave out spin–orbit coupling.", "The remaining notes are on the crystal's structure and ground state.", "The gap in r²SCAN is typically 20 to 30% too narrow, by our tests."], "structure": {"cell": {"a": 8}, "sites": [["Li", "4a", 0, 0, 0], ["Ba", "4c", 0.25, 0.25, 0.25], ["La", "4d", 0.75, 0.75, 0.75], ["Te", "4b", 0.5, 0.5, 0.5], ["O", "24f", 0.2602, 0, 0]], "relaxed_in": "r²SCAN", "starting_structure": "a calculated one from the Materials Project"}, "values": {"mean_charges_e": {"Li": 0.91, "Ba": 1.58, "La": 2.22, "Te": 3.4, "O": -1.35}, "mean_basin_volumes_Å3": {"Li": 2.9, "Ba": 20.3, "La": 19.1, "Te": 8.0, "O": 13.0}}, "ground_state": {"method": "r²SCAN", "program": "our DFT code", "energy_above_hull_meV_per_atom": 23, "magnetic_order": "none"}, "run_times": {"this_property": ["Our DFT code, r²SCAN single point with Bader charges (10 atoms, 7×7×7 k-mesh): 16 s on 4 vCPUs (Intel Xeon)."]}}